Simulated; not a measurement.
{"formula": "Zr2Pt2GaBi", "space_group": "I-42d", "property": "doping limits", "method": {"name": "r²SCAN supercells of the charged native defects, at one k-point, corrected for their size, and set against HSE06's band edges", "program": "VASP 6.6.1, with our DFT code for the band edges and the permittivity, and pydefect 0.10.1 for the correction", "known_error": "Where two crystals' limits differed by 0.75 eV or more, the one with the lower value had reached the higher measured carrier density in 26 of 26 p-type pairs, mostly against three oxides, and 36 of 47 n-type ones, and in wide gaps the limits can be too hopeful by 0.7 eV or more."}, "notes": ["A limit is the Fermi level at which the first of these native defects costs nothing, and says nothing of whether a dopant dissolves or is shallow.", "The remaining notes are on the crystal's structure and ground state.", "In an intermetallic compound, boride, carbide or silicide of a transition metal, the gap in r²SCAN can be too wide as well as too narrow.", "With spin–orbit coupling a gap in r²SCAN is usually too narrow, so it needn't be nearer the real one than the gap without."], "values": {"host_band_gap_eV": 1.25, "p_type_limit_above_valence_band_eV": 0.29, "n_type_limit_below_conduction_band_eV": 0.16, "growth_for_these_limits": "the best for each doping"}, "structure": {"cell": {"a": 6.359, "c": 12.672}, "sites": [["Zr", "8c", 0, 0, 0.2442], ["Pt", "8d", 0.2343, 0.25, 0.125], ["Ga", "4a", 0, 0, 0], ["Bi", "4b", 0, 0, 0.5]], "relaxed_in": "r²SCAN", "starting_structure": "a calculated one from the Open Quantum Materials Database"}, "ground_state": {"method": "r²SCAN", "program": "our DFT code", "energy_above_hull_meV_per_atom": 0, "magnetic_order": "none"}, "notes_on_the_results": {"notes": ["The limits are from vacancies of Zr, Pt, Ga and Bi; interstitial Zr, Pt, Ga and Bi; the antisites Zr on Pt, Zr on Ga, Zr on Bi, Pt on Zr, Pt on Ga, Pt on Bi, Ga on Zr, Ga on Pt, Ga on Bi, Bi on Zr, Bi on Pt and Bi on Ga. Net charges are in brackets, with any spin. The elements' usual charges are no guide here, so each is taken with its electrons paired at growing charges of both signs, up to one that is too great for it, and beyond 4 only as far as its ions' full charges lead. Unpaired electrons are tried where one of those states has a level for them. A listed state needn't be the defect's stable one anywhere in the gap, and at a high charge may include carriers that the host traps beside it. A defect that rebuilds its bonds in a way that wasn't calculated may cost less, which would make a limit too hopeful. The supercell has 60 atoms, and its images lie 11.9 Å apart. There, at one mean-value k-point, away from Γ, VASP relaxed 291 defect structures with PBEsol, and then, with r²SCAN, each defect's best at each charge that it held. A relaxation stops, often at its first step in the second functional, once it is predicted to gain under 4 meV more in the first or 8 meV in the second, and that gain is counted. One that runs out of steps may have up to 50 meV left. The size correction (after Kumagai and Oba) uses a static permittivity of 22.", "Aligned by the mean electrostatic potential, HSE06's valence-band top lies 0.17 eV below r²SCAN's, and its conduction-band bottom 0.02 eV below r²SCAN's, whose gap is 1.09 eV with the supercell's settings. These values leave out spin–orbit coupling, which narrows the ground state's gap by 0.14 eV. The chemical potentials are bounded by the crystal's competing phases, calculated in our DFT code with r²SCAN at 0 K. Any lower form of its own formula is ignored.", "p-type limit: 0.29 eV, counted from the valence-band top into the gap. With the Fermi level there, Bi on Ga (2+) costs nothing. By HSE06's edges that is too near the edge to tell whether p-type doping is hindered. This is in the growth that favours p-type doping most, with chemical potentials, counted from the elements at 0 K, of −1.30 eV for Zr, −1.12 eV for Pt, −0.83 eV for Ga and −0.32 eV for Bi, in equilibrium with solid ZrPt from the Materials Project, solid ZrPtGa from the Materials Project and solid Pt₂ZrGa from our own calculations.", "In that growth, with the Fermi level at the valence-band top, the formation energies, in the order in which the donors would pin it, are −0.57 eV for Bi on Ga (2+), 1.55 eV for interstitial Zr (4+), 1.62 eV for interstitial Zr (3+, spin 1/2), 1.63 eV for interstitial Ga (3+), 2.36 eV for interstitial Pt (4+), 1.86 eV for Ga on Pt (3+), 1.98 eV for interstitial Pt (3+, spin 1/2), 2.10 eV for Pt on Ga (3+), 1.49 eV for interstitial Pt (2+), 3.16 eV for Ga on Zr (4+, spin 1/2), 3.97 eV for Zr on Bi (5+), 3.20 eV for Bi on Zr (4+, spin 3/2), 3.32 eV for Bi on Pt (4+, spin 1/2), 1.68 eV for interstitial Ga (2+, spin 1/2), 3.42 eV for Zr on Bi (4+, spin 1/2), 1.73 eV for Zr on Ga (2+, spin 1/2), 3.60 eV for Pt on Zr (4+), 2.75 eV for Ga on Zr (3+), 2.91 eV for interstitial Bi (3+), 2.95 eV for Bi on Zr (3+, spin 1), 1.97 eV for interstitial Zr (2+, spin 1), 2.99 eV for Zr on Bi (3+, spin 1), 3.00 eV for Bi on Pt (3+), 2.02 eV for Pt on Ga (2+, spin 1/2), 3.26 eV for Pt on Zr (3+, spin 1/2), 2.22 eV for Ga on Pt (2+, spin 1/2), 4.65 eV for the Zr vacancy (4+), 2.47 eV for Ga on Zr (2+, spin 1/2), 3.75 eV for the Ga vacancy (3+), 2.52 eV for the Pt vacancy (2+), 5.17 eV for Zr on Pt (4+), 2.66 eV for Bi on Zr (2+, spin 1/2), 2.70 eV for Zr on Bi (2+, spin 3/2), 4.17 eV for the Zr vacancy (3+, spin 1/2), 3.10 eV for Pt on Zr (2+), 4.70 eV for Zr on Pt (3+, spin 1/2), 1.57 eV for Zr on Ga (+), 3.36 eV for the Ga vacancy (2+, spin 1/2), 3.45 eV for Bi on Pt (2+, spin 1/2), 1.77 eV for interstitial Pt (+, spin 1/2), 3.57 eV for interstitial Bi (2+, spin 1/2), 1.87 eV for interstitial Ga (+), 3.83 eV for the Zr vacancy (2+), 2.11 eV for Pt on Ga (+, spin 1), 2.29 eV for the Pt vacancy (+, spin 1/2), 2.30 eV for Pt on Bi (+), 2.40 eV for Ga on Zr (+), 4.80 eV for Zr on Pt (2+), 2.51 eV for Bi on Zr (+), 2.62 eV for interstitial Zr (+, spin 3/2), 2.71 eV for Zr on Bi (+, spin 1), 2.79 eV for the Bi vacancy (+), 2.80 eV for Ga on Pt (+), 3.44 eV for the Ga vacancy (+, spin 1), 3.56 eV for Pt on Zr (+, spin 1/2), 3.99 eV for the Zr vacancy (+, spin 1/2), 4.04 eV for Bi on Pt (+), 4.35 eV for interstitial Bi (+) and 5.44 eV for Zr on Pt (+, spin 1/2). Where a defect costs more at a greater charge, by these energies it never takes that charge with the Fermi level in the gap. Bi on Ga (2+) has 4 Pt at 2.79 Å and 6 Zr at 3.18 to 3.28 Å, where Ga had 4 Pt at 2.69 Å and 6 Zr at 3.09 to 3.18 Å.", "n-type limit: 0.16 eV, counted from the conduction-band bottom into the gap. With the Fermi level there, Ga on Bi (2−) costs nothing. By HSE06's edges that is too near the edge to tell whether n-type doping is hindered. This is in the growth that favours n-type doping most, with chemical potentials, counted from the elements at 0 K, of −1.38 eV for Zr, −1.03 eV for Pt, −1.15 eV for Ga and 0.00 eV for Bi, in equilibrium with elemental Bi, solid ZrPt from the Materials Project and solid ZrPt₃ from the Materials Project.", "In that growth, with the Fermi level at the conduction-band bottom, the formation energies, in the order in which the acceptors would pin it, are −0.31 eV for Ga on Bi (2−), 0.25 eV for Pt on Ga (3−), 0.94 eV for Pt on Bi (4−, spin 1/2), 0.98 eV for the Zr vacancy (4−), 0.63 eV for Pt on Ga (2−, spin 1/2), 1.05 eV for Pt on Bi (3−, spin 1), 1.37 eV for the Zr vacancy (3−, spin 1/2), 1.95 eV for Pt on Zr (4−), 1.78 eV for Ga on Zr (3−), 1.92 eV for the Ga vacancy (3−), 2.59 eV for the Pt vacancy (4−), 2.00 eV for Pt on Zr (3−, spin 1/2), 2.71 eV for the Bi vacancy (4−, spin 1/2), 1.42 eV for Pt on Bi (2−, spin 3/2), 2.29 eV for the Pt vacancy (3−, spin 1/2), 1.66 eV for Ga on Zr (2−, spin 1/2), 2.65 eV for the Bi vacancy (3−, spin 1), 2.90 eV for Zr on Bi (3−), 2.10 eV for interstitial Pt (2−), 2.13 eV for the Zr vacancy (2−, spin 1), 2.17 eV for the Pt vacancy (2−), 2.21 eV for the Ga vacancy (2−, spin 1/2), 1.12 eV for Bi on Zr (−), 1.19 eV for Pt on Ga (−, spin 1), 2.47 eV for Zr on Bi (2−, spin 1/2), 6.24 eV for Zr on Pt (5−, spin 1/2), 2.75 eV for the Bi vacancy (2−, spin 3/2), 5.56 eV for Zr on Pt (4−, spin 1), 2.99 eV for Pt on Zr (2−), 4.58 eV for Ga on Pt (3−), 1.70 eV for Ga on Zr (−), 5.33 eV for Zr on Pt (3−, spin 3/2), 5.39 eV for Bi on Pt (3−), 5.95 eV for interstitial Bi (3−), 2.02 eV for Pt on Bi (−, spin 1), 2.06 eV for interstitial Pt (−, spin 1/2), 2.16 eV for the Pt vacancy (−, spin 1/2), 4.33 eV for Ga on Pt (2−, spin 1/2), 4.33 eV for interstitial Zr (2−), 2.33 eV for Zr on Bi (−), 2.50 eV for Zr on Ga (−, spin 1), 5.11 eV for Bi on Pt (2−, spin 1/2), 2.64 eV for the Ga vacancy (−, spin 1), 5.60 eV for Zr on Pt (2−), 5.61 eV for interstitial Bi (2−, spin 1/2), 3.00 eV for the Zr vacancy (−, spin 1/2), 3.10 eV for the Bi vacancy (−, spin 1), 3.58 eV for Pt on Zr (−, spin 1/2), 4.06 eV for interstitial Zr (−, spin 1/2), 4.23 eV for Ga on Pt (−), 4.96 eV for Bi on Pt (−, spin 1), 5.36 eV for interstitial Bi (−) and 5.67 eV for Zr on Pt (−, spin 1/2). Where a defect costs more at a greater charge, by these energies it never takes that charge with the Fermi level in the gap. Ga on Bi (2−) has 4 Pt at 2.72 Å and 6 Zr at 3.09 to 3.16 Å, where Bi had 4 Pt at 2.81 Å and 6 Zr at 3.18 to 3.24 Å.", "The Pt vacancy (4+), the Pt vacancy (3+), the Bi vacancy (3+), the Bi vacancy (2+), Zr on Ga (3+), Zr on Bi (7+), Zr on Bi (6+), Pt on Bi (3+), Pt on Bi (2+), Ga on Bi (2+), Ga on Bi (+), Bi on Ga (4+) and Bi on Ga (3+) are left out, since each doesn't hold that charge here, and takes electrons from the valence band or from distant atoms. Interstitial Zr (4−), interstitial Zr (3−), interstitial Pt (4−), interstitial Pt (3−), interstitial Ga (−), Zr on Ga (3−), Zr on Ga (2−), Ga on Bi (4−), Ga on Bi (3−), Bi on Zr (3−), Bi on Zr (2−), Bi on Pt (5−), Bi on Pt (4−), Bi on Ga (2−) and Bi on Ga (−) are left out, since each doesn't hold that charge here, and gives electrons to the conduction band or to distant atoms. Whether a defect holds a charge was tested only in PBEsol or r²SCAN, so a state that is left out might be held with the Fermi level between r²SCAN's band edge and HSE06's. A hole or an electron in a wide orbital that is made of a band's own states is taken to move with that band's edge from r²SCAN to HSE06. The formation energies above include that change, which is 0.68 eV for the Zr vacancy (2+), 1.02 eV for the Zr vacancy (4+), 0.85 eV for the Zr vacancy (3+, spin 1/2), 0.68 eV for the Zr vacancy (+, spin 1/2), 0.34 eV for the Pt vacancy (2+), 0.17 eV for the Pt vacancy (+, spin 1/2), 0.34 eV for the Ga vacancy (+, spin 1), 1.02 eV for the Ga vacancy (3+), 0.51 eV for the Ga vacancy (2+, spin 1/2), 0.68 eV for interstitial Pt (4+), 0.51 eV for interstitial Pt (3+, spin 1/2), 0.34 eV for interstitial Ga (3+), 0.17 eV for interstitial Ga (2+, spin 1/2), −0.03 eV for interstitial Bi (+), −0.02 eV for interstitial Bi (2+, spin 1/2), 0.34 eV for Zr on Pt (4+), 0.17 eV for Zr on Ga (2+, spin 1/2), 0.34 eV for Zr on Bi (+, spin 1), 0.68 eV for Zr on Bi (3+, spin 1), 1.02 eV for Zr on Bi (5+), 0.51 eV for Zr on Bi (2+, spin 3/2), 0.85 eV for Zr on Bi (4+, spin 1/2), 0.34 eV for Pt on Zr (4+), 0.17 eV for Pt on Zr (3+, spin 1/2), 0.34 eV for Ga on Zr (+), 0.68 eV for Ga on Zr (3+), 0.51 eV for Ga on Zr (2+, spin 1/2), 0.85 eV for Ga on Zr (4+, spin 1/2), 0.34 eV for Bi on Zr (+), 0.68 eV for Bi on Zr (3+, spin 1), 0.51 eV for Bi on Zr (2+, spin 1/2), 0.68 eV for Bi on Zr (4+, spin 3/2), 0.17 eV for Bi on Pt (4+, spin 1/2), 0.17 eV for the Zr vacancy (2−, spin 1), 0.34 eV for the Zr vacancy (−, spin 1/2), −0.03 eV for the Pt vacancy (2−), −0.06 eV for the Pt vacancy (4−), −0.02 eV for the Pt vacancy (−, spin 1/2), −0.05 eV for the Pt vacancy (3−, spin 1/2), −0.03 eV for the Bi vacancy (4−, spin 1/2), −0.10 eV for interstitial Zr (2−), −0.06 eV for interstitial Zr (−, spin 1/2), −0.03 eV for interstitial Pt (2−), −0.02 eV for interstitial Pt (−, spin 1/2), −0.06 eV for interstitial Bi (−), −0.10 eV for interstitial Bi (3−), −0.08 eV for interstitial Bi (2−, spin 1/2), −0.03 eV for Zr on Pt (4−, spin 1), −0.02 eV for Zr on Pt (−, spin 1/2), −0.02 eV for Zr on Pt (3−, spin 3/2), −0.03 eV for Zr on Pt (5−, spin 1/2), −0.03 eV for Ga on Zr (3−), −0.02 eV for Ga on Zr (2−, spin 1/2), −0.03 eV for Ga on Pt (−), −0.06 eV for Ga on Pt (3−), −0.05 eV for Ga on Pt (2−, spin 1/2), −0.03 eV for Bi on Pt (−, spin 1), −0.06 eV for Bi on Pt (3−) and −0.05 eV for Bi on Pt (2−, spin 1/2)."]}, "run_times": {"this_property": ["Our DFT code, r²SCAN single point (12 atoms, 32 k-points): 12 s on 4 vCPUs (AMD EPYC).", "Our DFT code, HSE06 single point with band energies (12 atoms, 75 k-points, bands at 1 k-point): 83 s on 16 vCPUs (AMD EPYC).", "Our DFT code, r²SCAN single point with band energies (12 atoms, 75 k-points, bands at 4 k-points): 15 s on 4 vCPUs (AMD EPYC).", "Our DFT code, r²SCAN DFPT Γ-point phonons, permittivity and Born charges with their ground state (12 atoms, 5×5×5 k-mesh, further k-points of its own for the field's response): 84 s on 16 vCPUs (AMD EPYC).", "pydefect, finite-size charge corrections, 447 runs: 1 to 4 s each on 4 vCPUs, summing to 19 min.", "Its runs, timed or not, include those on the perfect crystal, and any on an element, but not those behind its hull of competing phases."]}}